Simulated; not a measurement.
{"formula": "Ra4GdMn3O12", "space_group": "R-3m", "property": "relaxed structure and formation energy", "method": {"name": "r²SCAN+U (U = 1.7 eV on Mn)", "program": "dft", "known_error": "On oxides and halides with a U in our tests, it missed measured formation enthalpies by 0.03 eV per atom and volumes by 1% on average."}, "notes": ["DFT took every step of the relaxation. No distortion of lower symmetry was looked for, except any that an order of spins or orbitals brings, so the crystal may be unstable against one.", "The values with spin–orbit coupling rest on a further run, with no atom moved and the spins started along c. All the others leave it out.", "The hull is built from a list of measured and predicted phases of these elements, in the same method. Most of those were relaxed by a learned potential and then loosely by DFT, which in a few left the potential's cell as it was.", "The energies of the metals with a U, and of O₂, F₂ and Cl₂, each have a shift that is fitted to measured formation enthalpies.", "The states at the Fermi level are averaged over about 0.1 eV.", "A label such as Ra1 counts that element's sites, in the structure's order.", "The formation energy is relative to bcc Ra, ferromagnetic hcp Gd, Mn's fitted energy and O₂'s fitted energy.", "Our list of phases has no other structure of this formula, so none was compared.", "Nearly all the compounds of Ra from which the hull is built are copies of like elements' compounds, so a missing competing phase is likelier than usual.", "Radium has no stable isotope, so this crystal is radioactive.", "r²SCAN+U can choose the wrong magnetic order, or give one to a crystal that really has none."], "caution": "Some of these results are doubtful; see the notes after them.", "values": {"formation_energy_eV_per_atom": -2.628, "energy_above_hull_meV_per_atom": 6, "band_gap_eV": 0.0, "states_at_fermi_level_per_eV_per_atom": 0.51, "unenhanced_sommerfeld_coefficient_mJ_per_K2_per_mol_of_atoms": 1.2, "density_g_per_cm3": 8.07, "volume_Å3_per_atom": 14.6, "magnetic_order": "ferromagnetic", "kind_of_order_is_decided_in_this_method": false, "net_moment_μB_per_formula_unit": 15.01, "formation_energy_with_spin_orbit_eV_per_atom": -2.628, "band_gap_with_spin_orbit_eV": 0.0, "states_at_fermi_level_with_spin_orbit_per_eV_per_atom": 0.47, "dimensions_of_bonding": 3, "is_polar": false, "nearest_neighbours_Å": {"Mn–O": 1.84, "Gd–O": 2.25, "Ra–O": 2.92}, "neighbours": {"Ra1 and Ra2": "12 O at 2.92 to 3.14 Å", "Gd": "6 O at 2.25 Å [GdO₆ octahedron]", "Mn1 and Mn2": "6 O at 1.84 to 1.99 Å [MnO₆ octahedron, angles 79 to 96°]", "O1": "2 Mn at 1.90 and 1.99 Å (82° apart) and 4 Ra (1 at 2.92, 2 at 2.98 and 1 at 2.99 Å)", "O2": "1 Mn at 1.84 Å, 1 Gd at 2.25 Å and 4 Ra (2 at 2.97, 1 at 3.08 and 1 at 3.14 Å)"}, "shortest_distances_of_other_pairs_Å": {"Mn–Mn": 2.56, "Ra–Mn": 3.52, "Ra–Gd": 3.7}, "lowest_mixture_of_other_formulas": [{"formula": "Ra6Mn5O16", "space_group": "Cmce", "share_of_atoms": 0.675, "formation_energy_eV_per_atom": -2.506, "structure_is_by_analogy": true}, {"formula": "Gd2O3", "space_group": "Ia-3", "share_of_atoms": 0.125, "formation_energy_eV_per_atom": -3.81, "structure_is_from": "the Materials Project"}, {"formula": "RaMnO3", "space_group": "P6_3/mmc", "share_of_atoms": 0.125, "formation_energy_eV_per_atom": -2.487, "structure_is_by_analogy": true}, {"formula": "RaO2", "space_group": "I4/mmm", "share_of_atoms": 0.075, "formation_energy_eV_per_atom": -2.065, "structure_is_by_analogy": true}], "energy_above_that_mixture_meV_per_atom": 6}, "structure": {"cell": {"a": 5.924, "c": 28.815}, "sites": [["Ra", "6c", 0, 0, 0.1305], ["Ra", "6c", 0, 0, 0.2839], ["Gd", "3a", 0, 0, 0], ["Mn", "3b", 0, 0, 0.5], ["Mn", "6c", 0, 0, 0.4111], ["O", "18h", 0.1424, 0.8576, 0.4579], ["O", "18h", 0.1539, 0.8461, 0.6218]], "relaxed_in": "r²SCAN+U (U = 1.7 eV on Mn)", "before_relaxation": {"source": "a guess, made by putting other elements into another crystal's structure, with its cell estimated from like compounds, by learned potentials and a fit to DFT's volumes", "space_group": "R-3m", "cell": {"a": 5.933, "c": 29.059}, "sites": [["Ra", "6c", 0, 0, 0.1306], ["Ra", "6c", 0, 0, 0.2814], ["Gd", "3a", 0, 0, 0], ["Mn", "3b", 0, 0, 0.5], ["Mn", "6c", 0, 0, 0.4116], ["O", "18h", 0.1454, 0.8546, 0.4588], ["O", "18h", 0.1546, 0.8454, 0.6207]]}}, "notes_on_the_results": {"notes": ["Through its 12 O, Ra1 shares faces with 7 Ra, 1 Gd and 6 Mn, and corners with 9 Ra and 3 Mn. Through its 12 O, Ra2 shares faces with 7 Ra, 3 Gd and 4 Mn, and corners with 9 Ra and 3 Mn. Through its 6 O, Gd shares faces with 8 Ra, and corners with 6 Mn. Through its 6 O, Mn1 shares faces with 6 Ra and 2 Mn, and corners with 6 Ra. Through its 6 O, Mn2 shares faces with 7 Ra and 1 Mn, and corners with 3 Ra and 3 Gd.", "The relaxed crystal is itself among the listed phases, one built by analogy with a form of Ba₄CeMn₃O₁₂.", "The magnetic order is undecided, since the lowest states are too close to rank with confidence.", "Occupations of the d shells' natural orbitals, out of 1 for each spin, with U = 1.7 eV on Mn: Mn1, majority 0.99, 0.97 × 2, 0.50 × 2 and minority 0.34 × 2, 0.15, 0.13 × 2; Mn2, majority 0.98 × 2, 0.96, 0.50 × 2 and minority 0.33 × 2, 0.15, 0.14 × 2.", "The electrons with a U may settle in several states, and this is the lowest that a search found in this cell.", "Its Fermi level lies about 0.2 eV below a gap of about 2.5 eV, with 1 hole between them for every 20 atoms. A functional without exact exchange, or a high symmetry, can spread out a carrier that the real crystal traps.", "The crystal comes out as a metal with its U, which suits insulators: a U favours moments, and an order of charges or orbitals that would open a gap can be missed."]}, "run_times": {"relaxation_and_ground_state": ["r²SCAN+U single point, 13 runs (20 atoms, spin-polarised): from 41 s (25 k-points, light settings) to 2.9 min (32 k-points) on 4 vCPUs (Intel Xeon), summing to 22 min.", "r²SCAN+U single point, 29 runs (spin-polarised): from 23 s (20 atoms, 108 k-points, light settings) to 9.7 min (40 atoms, 196 k-points) on 16 vCPUs, summing to 44 min.", "r²SCAN+U search for the lowest filling of the orbitals, 2 runs (20 atoms, 16 k-points, spin-polarised, light settings): 38 s to 2.4 min each on 4 vCPUs (Intel Xeon).", "r²SCAN+U relaxation, 4 runs (spin-polarised): from 3.9 min (20 atoms, 196 k-points, 8 steps) to 9.4 min (20 atoms, 196 k-points, 9 steps) on 16 vCPUs (Intel Xeon), summing to 26 min.", "r²SCAN+U single point with band energies, 2 runs (20 atoms, 392 k-points, spin-polarised): 1.9 min (bands at 3 k-points) and 2.1 min (bands at 98 k-points) on 16 vCPUs (Intel Xeon).", "r²SCAN+U single point with density of states (20 atoms, 64 k-points, 512-point k-mesh for the density of states, spin-polarised): 22 s on 16 vCPUs (AMD EPYC).", "r²SCAN+U+SOC single point with density of states (20 atoms, 64 k-points, 512-point k-mesh for the density of states): 8.7 min on 16 vCPUs (Intel Xeon).", "Together these used 24 vCPU-hours."]}}